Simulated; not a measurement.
{"formula": "BOF", "space_group": "Cm", "property": "orbital make-up of the electronic states", "method": {"name": "r²SCAN+rVV10, with Löwdin's projections of the states", "program": "our DFT code", "known_error": "In our tests on 61 crystals, our DFT code and VASP agreed within 0.05 eV on a centre and 1 point on a share nine times in ten, but another choice of orbitals often changes a share by 10 to 60% of itself, and typically moves a centre by 0.1 eV, or by 0.3 for an early metal's d and 0.7 for a metal's p."}, "notes": ["Our DFT code projects the states on free atoms' orbitals, made orthogonal by Löwdin's method, and our own script averages over energy, so counts and shares are approximate.", "A shell's centre is the mean energy of the middle 80% of its filled states, over all its element's atoms, and its marks are the means around their 10% and 90% points. Its count includes its share of the bonds, so a formally empty shell has one too.", "What a shell has below the lowest energy that is counted, as in the 2s bands of N, O and F, is left out, so its count can be short.", "Energies are from the valence-band top, and states are counted down to −12 eV. A shell may have gaps between its marks, so its centre is a mean and needn't be a level. Weight in a distant band can pull a mark far out, and the centre too.", "The shares of the highest filled and the lowest empty state are means over any states that are degenerate with them. Those within 0.3 eV can differ, since a flatter band nearby can outweigh that state.", "The rest of the states lies in shells that aren't named, such as most elements' outer s, or in no orbital, as between the atoms.", "The remaining notes are on the crystal's structure and ground state.", "The gap in r²SCAN+rVV10 is typically 20 to 30% too narrow, by our tests."], "values": {"filled_shells": {"B 2p": {"electrons_per_atom": 1.0, "centre_eV": -4.2, "lower_mark_eV": -6.5, "upper_mark_eV": -1.8}, "O 2p": {"electrons_per_atom": 4.9, "centre_eV": -2.33, "lower_mark_eV": -6.9, "upper_mark_eV": -0.3}, "F 2p": {"electrons_per_atom": 5.5, "centre_eV": -3.0, "lower_mark_eV": -5.4, "upper_mark_eV": -0.5}}, "shares_within_0.3_eV_of_the_valence_band_top_percent": {"O 2p": 87, "F 2p": 11, "B 2p": 1, "the rest": 1}, "shares_within_0.3_eV_of_the_conduction_band_bottom_percent": {"B 2p": 85, "F 2p": 8, "O 2p": 1, "the rest": 5}, "shares_of_the_highest_filled_state_percent": {"O 2p": 97, "F 2p": 2, "the rest": 1}, "shares_of_the_lowest_empty_state_percent": {"B 2p": 92, "F 2p": 6, "the rest": 2}}, "structure": {"cell": {"a": 7.909, "b": 2.399, "c": 3.489, "beta": 95.72}, "sites": [["B", "2a", 0, 0, 0], ["O", "2a", 0.435, 0, 0.8631], ["F", "2a", 0.1293, 0, 0.2742]], "relaxed_in": "r²SCAN+rVV10", "starting_structure": "a calculated one from the Alexandria database"}, "ground_state": {"method": "r²SCAN+rVV10", "program": "our DFT code", "energy_above_hull_meV_per_atom": 81, "magnetic_order": "none"}, "notes_on_the_results": {"notes": ["The remaining notes are on the crystal's structure and ground state.", "The crystal lies 81 meV per atom above another structure of this formula, one from our own calculations in space group Pbca, whose strongest bonds, judged by their lengths, form layers."]}, "run_times": {"this_property": ["Our DFT code, r²SCAN+rVV10 single point with density of states (3 atoms, 847 k-points, 9,216-point k-mesh for the density of states): 11 s on 16 vCPUs (AMD EPYC)."]}}